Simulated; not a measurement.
{"formula": "CsGdFeO3", "space_group": "P2_1/m", "property": "altermagnetism and spin splitting", "method": {"name": "r²SCAN+U (U = 2.5 eV on Fe)", "program": "dft", "known_error": "Its classing of a given order agreed with a second analysis for all 137 antiferromagnets in our tests, so it is as sure as the calculated order and structure."}, "notes": ["These values belong to the calculated collinear order, which may well not be the real one, and another order would have others.", "The remaining notes are on the crystal's structure and ground state.", "In our tests on oxides, the gap in r²SCAN with a U missed measured ones by 0.5 eV on average, and was about as often too wide as too narrow.", "r²SCAN+U can choose the wrong magnetic order, or give one to a crystal that really has none.", "With a U, an order of the d orbitals can distort a crystal far more than it really does."], "caution": "The crystal's structure or ground state is in some doubt; see the notes after the results.", "values": {"is_altermagnet": false, "largest_spin_moment_within_a_sphere_μB": 6.85, "best_other_order_less_best_altermagnet_meV_per_magnetic_atom": -12}, "structure": {"cell": {"a": 3.614, "b": 9.332, "c": 6.95, "beta": 104.91}, "sites": [["Cs", "2e", 0.2598, 0.25, 0.5253], ["Gd", "2a", 0, 0, 0], ["Fe", "2e", 0.5353, 0.25, 0.0627], ["O", "2e", 0.949, 0.25, 0.9158], ["O", "4f", 0.4036, 0.5643, 0.7996]], "relaxed_in": "r²SCAN+U (U = 2.5 eV on Fe)", "starting_structure": "a calculated one from the Open Quantum Materials Database"}, "ground_state": {"method": "r²SCAN+U", "program": "dft", "energy_above_hull_meV_per_atom": 163, "magnetic_order": "antiferromagnetic", "kind_of_order_is_decided_in_this_method": false}, "notes_on_the_results": {"notes": ["In the calculated order, Fe spins are opposed in all of the Fe–Fe pairs at 3.61 Å and in all at 4.74 Å. In the calculated order, Gd spins are opposed in all of the Gd–Gd pairs at 3.61 Å and in none at 4.67 Å. The real crystal's pattern can be another.", "It isn't an altermagnet, since a translation takes one spin's atoms to the other's, which makes the two spins' bands the same at every k-point. Of the orders that were searched, the best altermagnet lies 12 meV per Gd or Fe atom higher. That compares the best order of each sort on the structure and k-points of the search's rougher runs, and so leaves out what each gains by relaxing.", "The remaining notes are on the crystal's structure and ground state.", "The crystal's structure is within 0.1 Å of space group Cmcm.", "The crystal's relaxation began in space group Cmcm with 12 atoms in the primitive cell, and didn't keep that symmetry.", "Started from a learned potential's guess instead, DFT relaxes the crystal into another form, with space group Cmcm and 19.03 Å³ per atom, which is 55 meV per atom lower, and which the energy above the hull doesn't count.", "In rougher runs, whose k-points may differ, another magnetic order lies only 2.8 meV per Gd or Fe atom above the one that is given, and has a gap in r²SCAN+U that is about 0.9 eV narrower."]}}